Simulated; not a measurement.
{"formula": "CuNpSe2", "space_group": "P2_1/c", "property": "electric field gradients and quadrupole couplings", "method": {"name": "r²SCAN", "program": "dft", "known_error": "In our tests on 74 crystals, none a known magnet or with a U, 83 quadrupole couplings lay typically 10% from the measured ones, but small ones can be far off, and in four salts with nearly degenerate d orbitals Fe's Mössbauer splittings were mostly 1.6 to 3 times too large."}, "notes": ["The gradients are for atoms at rest. Vzz is the tensor's principal value of largest size. A coupling is the size of eQVzz/h, for the isotope's tabulated quadrupole moment Q (Stone, IAEA, INDC(NDS)-0833, 2021). A site's number counts its element's sites in the structure's order.", "Spin–orbit coupling is left out, which can move the gradients at and beside Np. In our tests it moved some heavy elements' by next to nothing, and Bi's in Bi₂Se₃ by over half.", "The gradients are those of the magnetic state, whose order, uneven filling of the orbitals or slight distortion can give a site a gradient or an asymmetry that the structure's symmetry forbids. Where it makes a site's atoms differ, the largest is given. An NQR line leaves out the hyperfine field of that order, which would split it.", "The remaining notes are on the crystal's structure and ground state.", "A partly filled 5f shell has several states in r²SCAN, and a calculation can end in one that is up to 0.1 eV per atom above the lowest, with another gap and another ranking of the magnetic orders.", "The ground state's moments on neptunium are the spins alone, without the orbital moments that spin–orbit coupling brings. The real moments on neptunium, and their order, may be quite different, or they may vanish.", "r²SCAN puts the filled 5f levels of neptunium too high and the empty ones too low, so the real gap may be much wider than r²SCAN's.", "With spin–orbit coupling a gap in r²SCAN is usually too narrow, so it needn't be nearer the real one than the gap without.", "r²SCAN can choose the wrong magnetic order, or give one to a crystal that really has none."], "caution": "The crystal's structure or ground state is in some doubt; see the notes after the results.", "structure": {"cell": {"a": 6.723, "b": 7.452, "c": 7.168, "beta": 97.39}, "sites": [["Cu", "4e", 0.0712, 0.1556, 0.0474], ["Np", "4e", 0.3065, 0.5508, 0.1942], ["Se", "4e", 0.0935, 0.6139, 0.7812], ["Se", "4e", 0.4169, 0.2229, 1.0016]], "relaxed_in": "r²SCAN", "starting_structure": "a measured one from the Crystallography Open Database"}, "values": {"sites": {"Cu": {"Vzz_1e21_V_per_m2": 1.58, "asymmetry": 0.21, "Vzz_axis": "at 89° to its shortest bond (to Se)", "isotope": "63Cu", "quadrupole_coupling_size_MHz": 8.4, "highest_NQR_line_MHz": 4.23}, "Np": {"Vzz_1e21_V_per_m2": null}, "Se1": {"Vzz_1e21_V_per_m2": 17.3, "asymmetry": 0.4}, "Se2": {"Vzz_1e21_V_per_m2": 9.23, "asymmetry": 0.76}}}, "ground_state": {"method": "r²SCAN", "program": "dft", "energy_above_hull_meV_per_atom": 0, "magnetic_order": "ferromagnetic"}, "notes_on_the_results": {"notes": ["In 10²¹ V/m², Vzz comes out as −17.7 (asymmetry 0.39) at Np. That isn't given as a value, since the f shell may be partly filled, and this calculation can't be relied on for which of its orbitals are filled.", "By Löwdin's projections, Cu's d orbitals hold 9.80 electrons, and dxy + dx²−y² − (dxz + dyz)/2 − dz² is −0.02, with z along the axis of Vzz. These counts move charge from anions to cations, so they compare only between sites with like neighbours, and to about 0.03 electron. A positive imbalance makes Vzz more positive, but uneven p orbitals, which aren't counted, often outweigh it.", "The remaining notes are on the crystal's structure and ground state.", "The ground state's band edges weren't searched for again with spin–orbit coupling, so its gap with that may be too wide."]}, "run_times": {"this_property": ["r²SCAN single point with electric field gradients (16 atoms, 128 k-points, spin-polarised): 17 min on 16 vCPUs (AMD EPYC).", "r²SCAN single point (16 atoms, 128 k-points, spin-polarised): 16 min on 16 vCPUs (AMD EPYC).", "Together these used 8.9 vCPU-hours."]}}